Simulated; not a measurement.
{"film": "Ir", "face": "Ir(111)", "precursor": "Ir(Me-amd)(CO)2", "co_reactants": ["HCOOH"], "abbreviations": {"HMe-amd": "N,N'-dimethylacetamidine, C4H10N2", "Me-amd": "N,N'-dimethylacetamidinate, C4H9N2"}, "about": "A calculated cycle of thermal atomic layer deposition (ALD), in growth on one face of the film itself, so it says nothing of nucleation on another material. Its values are calculated, and use a measurement only where they say so. The precursor and the process may never have been tried, and volatility wasn't calculated. * marks an adsorbed species, (g) a gas and (s) a solid. Formulas show which atoms are joined, and no multiple bonds.", "caveat": "In rev-vdW-DF2's tests of this slab with Cl, CO and an adatom, a finer k-mesh than the energies' moved an energy of adsorption by up to 0.02 eV (1.0%), a wider cell (where the site was the same) by 0.05 eV (2.3%), and more held layers by 0.06 eV (2.9%), where the percentages are of those energies' mean size.", "series": ["Thermal ALD on Ir(111) with HCOOH, in which the metal's precursor changes", "Thermal ALD on Ir(111) from Ir(Me-amd)(CO)2, in which the co-reactant changes", "Thermal ALD from Ir(Me-amd)(CO)2 and HCOOH, in which the film or its face changes"], "conditions": "Ir(Me-amd)(CO)2 at 10 Pa for 2 s, then HCOOH at 100 Pa for 10 s, each followed by 5 s in vacuum.", "method": {"slab": "The slab was cut from the crystal at rev-vdW-DF2's lattice (a = 3.859 Å), and is 11.1 Å thick, with its lowest 67% of atoms held.", "dft": "Plane-wave PAW DFT in our DFT code. Each adsorbed fragment and each step was calculated alone on a slab about 11 to 14 Å wide. Learned potentials proposed poses and paths, and rev-vdW-DF2 gave the structures and the adsorbates' harmonic vibrations. r²SCAN+rVV10, optB88-vdW and RPBE are single points on those. optB88-vdW is close kin to rev-vdW-DF2, so their agreement shows little. RPBE has no dispersion, and can leave a molecule unbound on those structures, which acts as a false barrier to its landing, so its kinetics means little for bulky precursors.", "network": "The steps were listed by rule: the loss of each ligand, the scissions of small fragments, chosen transfers of H and of ligands, and the ways to volatile products. A step outside that list may be faster. A metal complex or silane that any of our cycles doses is taken only in the pose in which it lands, even where a step makes it on the face. Some have a form that is lower by 0.2 to about 2 eV, so such a step can be far too slow. A larger ligand breaks down only by the one or two routes that a rough search with the learned potential PET-MAD found easiest, and takes H in one order. That choice matters: for one Ru precursor, adding other cycles' carbon fragments cut the growth 7 to 600 times, and the precursor's own deposition thousands of times.", "rates": "Harmonic transition-state theory, on the adsorbates' own modes less a saddle's lowest, with those under 50 cm⁻¹ raised to that, and ideal gases with their full entropy. There's no tunnelling, and equivalent paths count once. Diffusion and a molecule's landing in its adsorbed state are assumed to have no barrier. An atom joins or leaves a solid, with no barrier, as a bare adatom. On a flat face a lone one usually lies well above the solid, so the last ligand may leave more easily at a real step or island. A metal atom can also do so with one of the face's O, as at a kink, and in a further run with one halogen. Either can give etching, which may or may not be real. Where DFT's layers of a compound film's own elements, or of Al or Zn, gather into islands, atoms also pass straight between those and the solids, which can speed etching as well as growth, though a step's values are a lone adatom's. Other atoms first have to leave theirs.", "simulation": "Our own mean-field rate equations, with 15 sites a nm² and nothing fitted to measurements, ran from the clean face for up to 100 cycles. Residues can go on building up for thousands, so even a growth that isn't marked as still changing may later fall, or stop. By-products never return, one with a metal, Si or B but no C or H leaves no faster than its vapour pressure in that functional allows (where it isn't also a reactant, and the calculated solids and 100 Pa of O2 can make it up; RPBE's is often many powers of ten above the others', and can give false etching), and the face keeps its structure. In a cycle, residues stay on top and block the face, and a solid that their chemical potentials favour is only noted. The precursor was also run by itself, on the steps that all its cycles on this face share, and once more with its metal's carbides, nitrides, oxides and phosphides free to grow and one atomic layer of the film within reach. Any carbon of its own can also become graphite, with no barrier, in a third such run, and in no other. In those three its own O, and its N except on a nitride, are crowded as its other fragments are. No other solid has a surface of its own, so the model can miss the growth of an oxide that ends a real window. The cycles ended sooner only where they repeated exactly, or were very slow to integrate. Any others are marked as still changing if their deposit varied by over 5% plus 0.005 atoms a nm² in the last 30, unless they swing. A swing's mean can depend on the time steps. Bare foreign adatoms that are under 1e-20 a site name no solid, unless the face also holds islands of them, or bare carbon chains.", "crowding": "A fragment's binding weakens as in DFT's layers of it, or of one with the same two or more atoms other than H, and steeply beyond the densest, which a small cell can make too sharp for a large ligand. Any other, and NH3, is raised by the layer's spreading pressure times its van der Waals footprint, and if it's volatile by at most its binding. Any attraction in DFT's layers is left out, unless single atoms gather into islands. A gas with a calculated vapour pressure counts as volatile above 1e-4 Pa, a sharp switch that can itself start or stop the growth. Only this cycle's own layers lend their curves, so another cycle on this face may crowd the same fragment differently. A molecule that may lie on top of the layer takes almost no room, so one that evaporates slowly can pile up past a layer. A metal complex's saddle is raised as its reactants are, and any other by the mean of its two sides. There are no hydrogen bonds between unlike species, so NH3 and H2O are hindered too much. In 5678 of our rev-vdW-DF2 calculations of a fragment or a saddle in a layer of another, made after this rule was chosen, the mean rise was 0.52 eV, and 0.80 eV by this rule, whose mean error was 0.50 eV (77% of the rises' mean size). 40% of those layers were of O, CO, Cl or F, and 75% on pure metals. A full layer can jam, since a step's products need their whole size in it, which can give a false lack of growth. Growth can be very sensitive to those sizes: making one residue 7% smaller cut one cycle's a hundredfold, and giving fragments that differ only in H their own sizes, in place of one, moved some onsets by over 200 K, in several functionals alike. The model also assumes that H crowds only H, that bare metal atoms crowd only each other, that a co-reactant's own O, N, halogen, Si, B, Al or Zn species crowd only each other (but for O beside a halide or oxide precursor), and that all the rest crowd each other. In DFT's layers those groups do crowd each other. The assumption stands in for a real layer's defects and for reactions on top of it, so the groups' amounts can add up to more than a real face holds. One further run has a single group. Where a layer was calculated in two cells, and its lone fragment binds more strongly in the wider one than in the narrower, that gain is left out, as is any smaller repulsion."}, "checks_against_measurements": ["This model missed our pass mark against published processes (70% of each outcome right, and temperatures within 50 K, better than guessing their median and 75% in order). So did an earlier version, whose cases guided its changes. It ran at its own doses, on flat faces, and is fitted to no case, but wasn't built blind to any. Growth counted, self-limited or not, at any temperature that the paper tried, unless one foreign solid stayed favoured. The figures are rev-vdW-DF2's. Its new cases are too few for a pass. Of 6 processes that grew the metal, it grew it in 3, but all of those are just old cases with one more dose. In 6 that grew an oxide or a nitride, it grew no metal, but nothing else either. For 7 precursors, its temperatures of decomposition were a mean 219 K from the published ones (42% of the absolute temperature; +162 K with its sign), or 120 K (23%; +40 K) if their carbon can become graphite, against 85 K for guessing their median. Many of the published ones are only upper bounds, and one is disputed. On the old cases, which are no test of the changes, it grew the metal in 19 of the 24 that did (RPBE in 4, and rev-vdW-DF2 in 2 if every adsorbate crowds every other), and wrongly in 3 of the 11 that didn't. It was off by 78 K (16%; +58 K) in 18 lowest reported temperatures of growth, against 47 K for guessing, and by 267 K (50%; +255 K) in 8 of decomposition, or 126 K (24%; +37 K) with graphite, against 86 K. Temperatures outside 50 to 650 °C count as those ends, and without graphite 9 of the 15 precursors didn't decompose below 650 °C. Most of the processes that grew the metal burn the ligands of Ru, Rh or Ir, and none confirms the model's growth from a chloride, or of a silicide or an aluminide.", "Against the tabulated enthalpies of 26 whole reactions of 12 precursors (halides, carbonyls and RuO₄), for each molecule of precursor, the mean absolute error was 1.57 eV (47% of the mean size) in rev-vdW-DF2, 1.59 (47%) in r²SCAN+rVV10, 1.94 (57%) in optB88-vdW and 1.76 (52%) in RPBE. Every one was too far uphill in every method, so the methods' spread doesn't show this error. VASP repeated three of them in all but RPBE, and was a further 0.05 to 0.36 eV uphill (2% to 13% of the error). In rev-vdW-DF2, 93 differences between them of over 0.3 eV (5.1 on average) were 15% off, and 95% had the right sign. So rev-vdW-DF2 missed our pass mark (0.5 eV and 15%). For 3 that burn two precursors' ligands, the mean absolute error was 5.53 eV (8.9% of the mean size) in rev-vdW-DF2, 4.46 (7.1%) in r²SCAN+rVV10, 5.67 (9.1%) in optB88-vdW and 4.88 (7.8%) in RPBE. So rev-vdW-DF2 missed our pass mark (the same).", "Against 15 barriers of small molecules on Ru, Rh, Ir and NiAl, derived from measurements (three are those of functionals that match molecular beams, one of them RPBE), the mean absolute error was 0.41 eV (46% of the mean size) in rev-vdW-DF2, 0.50 (55%) in r²SCAN+rVV10, 0.35 (39%) in optB88-vdW and 0.16 (18%) in RPBE. On average rev-vdW-DF2 put the 7 from the gas 0.56 eV (77%) too low, the 5 splittings on the surface 0.29 eV (31%) too low and the 3 recombinations 0.28 eV (22%) too high. In rev-vdW-DF2, 29 differences between them of over 0.2 eV (0.87 on average) were 58% off, and 86% had the right sign. So rev-vdW-DF2 missed our pass mark (0.2 eV and 25%, with differences under 50% off and 85% right in sign). RPBE met it. Trends between faces are barely tested. No measured case had a halogen, a precursor or a large ligand, or was on Mo or a silicide.", "Against 9 binding energies of H, O and small molecules on Ru, Rh and Ir, derived from measurements, the mean absolute error was 0.33 eV (29% of the mean size) in rev-vdW-DF2, 0.49 (43%) in r²SCAN+rVV10, 0.33 (29%) in optB88-vdW and 0.29 (25%) in RPBE. In rev-vdW-DF2, all of them were too strong. RPBE's error is mostly that of NH₃ and two alkanes, which it binds too weakly or not at all. In rev-vdW-DF2, 7 differences between them of over 0.2 eV (0.61 on average) were 25% off, and 100% had the right sign. So rev-vdW-DF2 missed our pass mark (0.2 eV and 25%, with differences under 50% off and 85% right in sign). Trends between faces are barely tested. No measured case had a halogen, a precursor or a large ligand, or was on Mo or a compound."], "this_network": {"fragments": 85, "steps": {"with a saddle": 138, "with an estimated top": 1}, "layers": 18}, "how_steps_are_given": "Each functional's list is the reaction energy and the barrier (electronic, in eV), and log10 of the rate constant per second at 200, 300 and 400 °C. All are for the bare face, and count from reactants that lie apart, so crowding changes them. A rate is the constant times each reactant's coverage, and a landing's is for one site at its dose's pressure. The bonds and the prefactor are rev-vdW-DF2's, and the prefactor goes with the electronic barrier at 300 °C. The lists of fastest steps rank only scissions, chosen transfers and desorption, and not additions or most other reverse steps, which may be faster.", "cycle": {"simulation": "rev-vdW-DF2's at 275 °C", "outcome": "self-limited growth, with solid C favoured", "its last cycle's balance for each Ir atom, to two figures, without traces but with side reactions, which an endless supply of gas can make huge": "Ir(Me-amd)(CO)2(g) + 2800 HCOOH(g) → Ir(s) + 0.56 CH3NC(CH3)NCH2(g) + 0.44 CH3CN(g) + 0.075 C2H4(g) + 2800 CO2(g) + 0.44 HCN(g) + 20 CO(g) + 2800 H2(g) + 17 H2O(g)", "doubt": "For its gases to leave at 275 °C, the model's crowding has to weaken their binding: CH3NC(CH3)NCH2's by at least 1.0 eV. On a real face they may stay, or react in another way.", "route": "One closed route along that cycle's net flows, for one unit of Ir. Others run beside it, so its net reaction needn't be the balance. On balance this route takes up no HCOOH.", "net": {"reaction": "Ir(Me-amd)(CO)2(g) → Ir(s) + CH3NC(CH3)NCH2(g) + 2 CO(g) + 1/2 H2(g)", "electronic energy, and free energy at 200, 300 and 400 °C with each gas at 1 bar, in eV": {"rev-vdW-DF2": [2.55, 0.64, 0.3, -0.04], "r²SCAN+rVV10": [2.72, 0.8, 0.46, 0.12], "optB88-vdW": [2.55, 0.63, 0.29, -0.05], "RPBE": [2.53, 0.61, 0.27, -0.07]}, "agreement": "The functionals agree on the sign at 300 °C, where they differ by up to 0.19 eV, or 58% of its mean size.", "by_other_methods": {"about": "Enthalpy at 298 K, partly from measurement. The gases and the solid's free atoms are in each method, in Gaussians, with rev-vdW-DF2's vibrations. The atoms condense by their elements' measured enthalpies of sublimation (CRC Handbook, 2000), and a compound forms from its elements in rev-vdW-DF2. It has no spin–orbit coupling, whose lowering of a heavy atom would put deposition further downhill. No rate or simulation uses it. Against the tabulated enthalpies of 12 reductions of gaseous halides and oxides by H₂, the mean absolute error was 0.46 eV (20% of the mean size) in ωB97M-V, 0.55 (23%) in ωB97M(2) and 0.35 (15%) in CCSD(T). So ωB97M-V missed our pass mark (0.5 eV and 15%). On the 26 reactions by which the slabs' methods were checked, the mean absolute error was 0.72 eV (21% of the mean size) in ωB97M-V, 0.85 (25%) in ωB97M(2) and 0.32 (9.4%) in CCSD(T). On the 3 that burn ligands, the mean absolute error was 1.68 eV (2.7% of the mean size) in ωB97M-V, 1.68 (2.7%) in ωB97M(2) and 0.32 (2.1%) in CCSD(T) (on the 1 that gave a value). No scored case had Rh or Ir.", "enthalpy_at_25_°C_eV": {"CCSD(T)": 2.01, "ωB97M-V": 1.7, "ωB97M(2)": 2.52}}}, "doses": [{"dose": "Ir(Me-amd)(CO)2", "sum": "Ir(Me-amd)(CO)2(g) → Ir(s) + CH3NC(CH3)NCH2(g) + 2 CO(g) + 1/2 H2(g)", "steps": [{"step": "Ir(Me-amd)(CO)2(g) → Ir(Me-amd)(CO)2*", "rev-vdW-DF2": [-3.39, 0.0, 3.6, 3.6, 3.6], "r²SCAN+rVV10": [-3.96, 0.0, 3.6, 3.6, 3.6], "optB88-vdW": [-3.36, 0.0, 3.6, 3.6, 3.6], "RPBE": [-1.46, 0.0, 3.6, 3.6, 3.6]}, {"step": "Ir(Me-amd)(CO)2* → Ir(CH3NC(CH3)NCH2)(CO)2* + H*", "rev-vdW-DF2": [-0.35, 0.47, 6.1, 6.7, 7.1], "r²SCAN+rVV10": [-0.49, 0.4, 6.9, 7.3, 7.6], "optB88-vdW": [-0.21, 0.52, 5.6, 6.3, 6.8], "RPBE": [0.4, 1.27, -2.5, -0.4, 1.1], "bonds_at_the_saddle": "C–H 1.64 Å", "log10_prefactor": 10.8}, {"step": "Ir(CH3NC(CH3)NCH2)(CO)2* → Ir(CO)2* + CH3NC(CH3)NCH2*", "rev-vdW-DF2": [-0.12, 0.28, 9.3, 9.9, 10.2], "r²SCAN+rVV10": [-0.11, 0.29, 9.2, 9.7, 10.1], "optB88-vdW": [-0.2, 0.27, 9.4, 10.0, 10.3], "RPBE": [-0.58, 0.25, 9.6, 10.1, 10.5], "bonds_at_the_saddle": "Ir–C 2.21 Å", "log10_prefactor": 12.3}, {"step": "CH3NC(CH3)NCH2* → CH3NC(CH3)NCH2(g)", "rev-vdW-DF2": [3.32, 3.32, -14.9, -9.0, -4.8], "r²SCAN+rVV10": [3.77, 3.77, -19.8, -13.0, -8.2], "optB88-vdW": [3.23, 3.23, -13.9, -8.1, -4.1], "RPBE": [1.62, 1.62, 3.2, 6.0, 8.0], "log10_prefactor": 20.2}, {"step": "Ir(CO)2* → Ir(CO)* + CO*", "rev-vdW-DF2": [-0.04, 0.29, 9.3, 9.8, 10.2], "r²SCAN+rVV10": [-0.11, 0.22, 10.0, 10.4, 10.7], "optB88-vdW": [-0.03, 0.3, 9.2, 9.7, 10.1], "RPBE": [0.04, 0.43, 7.8, 8.6, 9.2], "bonds_at_the_saddle": "Ir–C 2.98 Å", "log10_prefactor": 12.4}, {"step": "Ir(CO)* → Ir* + CO*", "rev-vdW-DF2": [0.11, 0.48, 7.4, 8.2, 8.8], "r²SCAN+rVV10": [0.08, 0.45, 7.6, 8.4, 9.0], "optB88-vdW": [0.12, 0.52, 6.9, 7.9, 8.5], "RPBE": [0.26, 0.73, 4.7, 6.0, 7.0], "bonds_at_the_saddle": "Ir–C 2.27 Å", "log10_prefactor": 12.4}, {"step": "CO* → CO(g)", "times": "2", "rev-vdW-DF2": [2.18, 2.18, -6.5, -2.7, 0.0], "r²SCAN+rVV10": [2.43, 2.43, -9.2, -4.8, -1.8], "optB88-vdW": [2.13, 2.13, -6.0, -2.3, 0.4], "RPBE": [1.8, 1.8, -2.5, 0.7, 2.9], "log10_prefactor": 16.5}, {"step": "2 H* → H2*", "times": "1/2", "rev-vdW-DF2": [0.96, 1.01, 4.0, 6.0, 7.3], "r²SCAN+rVV10": [1.18, 1.19, 2.2, 4.4, 6.0], "optB88-vdW": [0.88, 0.95, 4.7, 6.5, 7.8], "RPBE": [0.77, 0.93, 4.9, 6.7, 7.9], "bonds_at_the_saddle": "H–H 0.76 Å", "log10_prefactor": 14.9}, {"step": "H2* → H2(g)", "times": "1/2", "rev-vdW-DF2": [0.05, 0.05, 11.1, 11.0, 11.0], "r²SCAN+rVV10": [0.06, 0.06, 11.0, 10.9, 10.9], "optB88-vdW": [0.06, 0.06, 11.0, 10.9, 10.9], "RPBE": [-0.02, 0.0, 11.8, 11.6, 11.5], "log10_prefactor": 11.4}, {"step": "Ir* → Ir(s)", "reaction_energy_eV": {"rev-vdW-DF2": -1.83, "r²SCAN+rVV10": -1.93, "optB88-vdW": -1.73, "RPBE": -1.72}}]}]}, "competing_reactions": {"fastest_steps_of_each_reactant_and_ligand": {"Ir(Me-amd)(CO)2*": [{"step": "Ir(Me-amd)(CO)2* → Ir(Me-amd)(CO)* + CO*", "rev-vdW-DF2": [-0.36, 0.07, 8.9, 9.0, 9.0], "r²SCAN+rVV10": [-0.52, 0.0, 10.0, 9.9, 9.8], "optB88-vdW": [-0.37, 0.14, 8.1, 8.3, 8.4], "RPBE": [0.11, 0.82, 0.9, 2.3, 3.4], "bonds_at_the_saddle": "Ir–C 2.39 Å", "log10_prefactor": 9.5}, {"step": "Ir(Me-amd)(CO)2* → Ir(CO)2* + Me-amd*", "note": "Its top is the highest of several saddles.", "rev-vdW-DF2": [-0.12, 0.31, 7.0, 7.6, 8.0], "r²SCAN+rVV10": [-0.17, 0.24, 7.7, 8.2, 8.5], "optB88-vdW": [-0.16, 0.33, 6.8, 7.4, 7.9], "RPBE": [-0.07, 0.81, 1.7, 3.2, 4.3], "bonds_at_the_saddle": "Ir–N 2.21 Å", "log10_prefactor": 10.3}, {"step": "Ir(Me-amd)(CO)2* → Ir(CH3NC(CH3)NCH2)(CO)2* + H*", "values": "as above"}, {"step": "Ir(Me-amd)(CO)2* → Ir(Me-amd)(CO)2(g)", "rev-vdW-DF2": [3.39, 3.39, -16.7, -10.5, -6.2], "r²SCAN+rVV10": [3.96, 3.96, -22.7, -15.5, -10.4], "optB88-vdW": [3.36, 3.36, -16.3, -10.2, -6.0], "RPBE": [1.46, 1.46, 3.9, 6.5, 8.3], "log10_prefactor": 19.3}], "HCOOH*": [{"step": "HCOOH* → HCOO* + H*", "rev-vdW-DF2": [-0.62, 0.39, 10.0, 10.5, 10.9], "r²SCAN+rVV10": [-0.78, 0.41, 9.8, 10.3, 10.7], "optB88-vdW": [-0.63, 0.37, 10.2, 10.7, 11.0], "RPBE": [-0.43, 0.43, 9.6, 10.2, 10.6], "bonds_at_the_saddle": "O–H 1.61 Å", "log10_prefactor": 14.0}, {"step": "HCOOH* → HCOOH(g)", "rev-vdW-DF2": [0.74, 0.74, 9.2, 10.4, 11.3], "r²SCAN+rVV10": [0.96, 0.96, 6.8, 8.5, 9.6], "optB88-vdW": [0.75, 0.75, 9.0, 10.3, 11.2], "RPBE": [0.06, 0.06, 13.0, 13.1, 13.1], "log10_prefactor": 16.9}, {"step": "Me-amd* + HCOOH* → HMe-amd* + HCOO*", "rev-vdW-DF2": [-0.48, 0.39, 8.5, 9.1, 9.5], "r²SCAN+rVV10": [-0.61, 0.4, 8.4, 9.1, 9.5], "optB88-vdW": [-0.42, 0.36, 8.9, 9.4, 9.8], "RPBE": [0.02, 0.6, 6.2, 7.2, 7.9], "bonds_at_the_saddle": "O–H 1.12 Å, N–H 1.42 Å", "log10_prefactor": 12.5}], "Me-amd*": [{"step": "Me-amd* + HCOOH* → HMe-amd* + HCOO*", "values": "as above"}, {"step": "Me-amd* → CH3NC(CH3)NCH2* + H*", "rev-vdW-DF2": [-0.35, 0.68, 7.0, 8.0, 8.8], "r²SCAN+rVV10": [-0.44, 0.63, 7.5, 8.5, 9.2], "optB88-vdW": [-0.25, 0.82, 5.5, 6.8, 7.7], "RPBE": [-0.11, 0.92, 4.4, 5.9, 7.0], "bonds_at_the_saddle": "C–H 1.41 Å", "log10_prefactor": 14.0}], "CO*": [{"step": "CO* → CO(g)", "values": "as above"}, {"step": "CO* → C* + O*", "rev-vdW-DF2": [1.25, 3.12, -20.5, -14.8, -10.8], "r²SCAN+rVV10": [1.18, 3.24, -21.8, -15.9, -11.8], "optB88-vdW": [1.36, 3.23, -21.7, -15.8, -11.7], "RPBE": [1.66, 3.49, -24.5, -18.1, -13.6], "bonds_at_the_saddle": "C–O 1.82 Å", "log10_prefactor": 12.6}]}, "the_precursor_alone": {"about": "One dose and purge of the precursor on the clean face at 400 °C, in rev-vdW-DF2's simulation.", "gases_given_off_less_taken_up_per_nm2": {"CO(g)": 350, "Ir(Me-amd)(CO)2(g)": -180, "H2(g)": 150, "CH3NC(CH3)NCH2(g)": 140, "HCN(g)": 39, "CH3CN(g)": 38, "C2H2(g)": 16}, "left_on_each_nm2": {"C*": 3.0, "CH*": 1.3, "C2*": 1.0, "CHC*": 0.31}, "one_of_its_routes": "Ir(Me-amd)(CO)2(g) → Ir(s) + CH3NC(CH3)NCH2(g) + 2 CO(g) + 1/2 H2(g)", "steps": [{"step": "Ir(Me-amd)(CO)2(g) → Ir(Me-amd)(CO)2*", "values": "as above"}, {"step": "Ir(Me-amd)(CO)2* → Ir(Me-amd)(CO)* + CO*", "values": "as above"}, {"step": "Ir(Me-amd)(CO)* → Ir(Me-amd)* + CO*", "rev-vdW-DF2": [0.04, 0.57, 8.9, 9.9, 10.7], "r²SCAN+rVV10": [0.1, 0.67, 7.8, 9.1, 10.0], "optB88-vdW": [0.02, 0.54, 9.3, 10.3, 11.0], "RPBE": [-0.7, 0.0, 13.0, 13.1, 13.1], "bonds_at_the_saddle": "Ir–C 2.47 Å", "log10_prefactor": 15.0}, {"step": "Ir(Me-amd)* → Ir* + Me-amd*", "rev-vdW-DF2": [0.26, 0.58, 4.8, 5.9, 6.6], "r²SCAN+rVV10": [0.22, 0.55, 5.0, 6.0, 6.8], "optB88-vdW": [0.27, 0.55, 5.0, 6.0, 6.8], "RPBE": [0.82, 1.25, -2.4, -0.1, 1.6], "bonds_at_the_saddle": "Ir–N 2.60 Å", "log10_prefactor": 10.9}, {"step": "Me-amd* → CH3NC(CH3)NCH2* + H*", "values": "as above"}, {"step": "CH3NC(CH3)NCH2* → CH3NC(CH3)NCH2(g)", "values": "as above"}, {"step": "CO* → CO(g)", "times": "2", "values": "as above"}, {"step": "2 H* → H2*", "times": "1/2", "values": "as above"}, {"step": "H2* → H2(g)", "times": "1/2", "values": "as above"}, {"step": "Ir* → Ir(s)", "values": "as above"}]}, "by_thermodynamics": {"about": "Each reactant's most favourable overall reaction by itself or with the film, whatever its rate, among the calculated solids and this network's gases, by rev-vdW-DF2's free energy at 300 °C.", "Ir(Me-amd)(CO)2": {"reaction": "Ir(Me-amd)(CO)2(g) → Ir(s) + 11/4 C(s) + CO2(g) + N2(g) + 9/4 CH4(g)", "electronic energy, and free energy at 200, 300 and 400 °C with each gas at 1 bar, in eV": {"rev-vdW-DF2": [-2.71, -4.66, -5.02, -5.37], "r²SCAN+rVV10": [-2.84, -4.79, -5.15, -5.5], "optB88-vdW": [-2.67, -4.62, -4.98, -5.33], "RPBE": [-2.54, -4.49, -4.85, -5.2]}, "agreement": "The functionals agree on the sign at 300 °C, where they differ by up to 0.30 eV, or 6% of its mean size."}, "HCOOH": {"reaction": "HCOOH(g) → 3/4 CO2(g) + 1/4 CH4(g) + 1/2 H2O(g)", "electronic energy, and free energy at 200, 300 and 400 °C with each gas at 1 bar, in eV": {"rev-vdW-DF2": [-0.48, -0.78, -0.84, -0.9], "r²SCAN+rVV10": [-0.51, -0.81, -0.87, -0.93], "optB88-vdW": [-0.5, -0.8, -0.86, -0.92], "RPBE": [-0.62, -0.92, -0.98, -1.04]}, "agreement": "The functionals agree on the sign at 300 °C, where they differ by up to 0.14 eV, or 16% of its mean size."}}, "decomposition_in_the_gas": {"method": "Single points in Gaussian bases in our DFT code, on PBE0-D3(BJ) structures, for the single steps that a search with the learned potential OrbMol-v2 found likeliest. Saddles have transition-state theory's rates, and bonds that break without one a ceiling, from rejoining at every collision. The rates are for 10 Pa of the vapour in 100 Pa of N2, and are forward ones alone, so less is lost where the products rejoin. Surfaces, chains and routes of several steps aren't counted, and can be far faster. Against 5 measured rates of silanes' and aluminium alkyls' eliminations at high pressure, the rates were off by a mean factor of 18.1 in ωB97M-V, 19.8 in PBE0-D3(BJ) and 86.0 in r²SCAN-D4. As free-energy barriers, in ωB97M-V, 8 differences between them of over 0.2 eV (0.68 on average) were 29% off, and 100% had the right sign. So ωB97M-V missed our pass mark (tenfold, with differences under 50% off and 85% right in sign). No transition metal's rate was checked, nor the slowing at low pressure. These rates aren't in the simulation.", "Ir(Me-amd)(CO)2": {"fastest_at_400_°C": "Ir(Me-amd)(CO)2 → Ir(Me-amd)(CO) + CO", "log10 of a ceiling on the calculated channels' forward rate per second at 200, 300 and 400 °C": {"ωB97M-V": [-10.6, -5.5, -1.9], "PBE0-D3(BJ)": [-13.8, -8.2, -4.2], "r²SCAN-D4": [-14.9, -9.1, -5.0], "ωB97M(2)": [-12.5, -7.1, -3.3], "CCSD(T)": [-11.4, -6.2, -2.5]}}, "HCOOH": {"fastest_at_400_°C": "HCOOH → H2O + CO", "log10 of the calculated channels' forward rate per second at 200, 300 and 400 °C": {"ωB97M-V": [-18.4, -13.1, -9.4], "PBE0-D3(BJ)": [-18.0, -12.8, -9.1], "r²SCAN-D4": [-16.7, -11.7, -8.2], "ωB97M(2)": [-18.3, -13.0, -9.3], "CCSD(T)": [-18.4, -13.1, -9.3]}}}}, "simulated_growth": {"about": "Simulated every 25 °C. Growth is the metal's atoms a nm² in the last cycle, and counts from 0.15. It's unlimited, as in chemical vapour deposition, if it's over 30 or if a dose of the precursor by itself still deposits over a quarter as much after 200 to 1,900 s of it, on the shared steps, which lack any traps or routes that this cycle's add. That deposit may then still be changing, by tenfold or more. What one reactant deposits otherwise is named at about that share, and etching is a net loss of the metal. Such rates assume an endless supply of gas. Self-limited growth needn't be saturated, since the cycle may clear the residues that stop a reactant by itself. A window is where growth is self-limited, the metal's share of the deposit is within 9 at.% of the film's, the precursor doesn't go on depositing with its residues, and no foreign solid is named. One is named only if it's favoured at the end of every dose (in unlimited growth, of the precursor's), among the elements and the incomplete set of compounds, nearly all binary, that were calculated. The face also has to hold over one atom a nm² of each of its foreign elements, even if only in whole ligands, so a solid may be favoured within a window too. Of several, the one that gains most for each of its atoms is named, though another may be more stable. All four functionals put every checked deposition from a halide, a carbonyl or RuO4 too far uphill, by about half of its enthalpy's mean size, so a lack of growth, or etching, may be false even where they agree.", "doubt": "The precursor's carbon has no sink in the model's main runs, so any that stays shuts the face, and limits the growth by assumption. A lack of deposition by the precursor alone, or a window's upper end, is therefore no sign that it's stable. In the other limit, if its carbon can also become graphite with no barrier, which may be too easy, the precursor alone first goes on depositing at 175 °C in rev-vdW-DF2. Only bare C atoms and chains become graphite, so any other fragments can jam the face, and delay that by over 100 K. Growth counts as self-limited at 250 to 300 °C in rev-vdW-DF2; 275 °C in optB88-vdW; 425 to 650 °C in RPBE, though it's unlimited at a lower temperature. Only thresholds tell the two apart, so it may still rise in step with the dose.", "rev-vdW-DF2": {"outcomes": {"50 to 150 °C": "no growth of Ir, with solid C favoured", "175 to 225 °C": "unlimited growth, with solid C favoured", "250 to 300 °C": "self-limited growth, with solid C favoured", "325 to 650 °C": "unlimited growth, with solid C favoured"}, "°C": [100, 150, 200, 250, 300, 350, 400], "Ir in a cycle": [0.019, 0.064, 0.18, 2.1, 19, 40, 180], "Ir from the precursor alone, with no sink for its carbon": [0.025, 0.022, 0.056, 0.21, 2.4, 26, 170], "Ir from the precursor alone, if its residues can form solids, and its carbon graphite, with no barrier": [0.025, 0.026, 0.55, 5.0, 35, 300, 1600], "still_changing_in_the_last_cycle": "175 to 200 °C", "C left in broken ligands by its first dose": [7.5, 12, 14, 8.9, 11, 11, 7.0], "at_150_°C_where_the_cycles_give_no_growth": {"left_on_each_nm2": {"CHNC(CH3)NC*": 3.2, "CHCNCH*": 0.2, "CNH2*": 0.13}, "most_limiting_step": "Ir(Me-amd)(CO)2* → Ir(CH3NC(CH3)NCH2)(CO)2* + H*, in the dose and purge of Ir(Me-amd)(CO)2. Its barrier on the bare face is 0.47 eV. Made ten times faster both ways, it raises the growth a few cycles later from 0.064 to 0.24, the most of 15 tried that pile up no residue. Over the last 20 of 200 more cycles the mean growth is 0.21 with that haste, and 0.066 without."}}, "r²SCAN+rVV10": {"outcomes": {"50 to 200 °C": "no growth of Ir, with solid C favoured", "225 to 325 °C": "self-limited growth, with solid C favoured", "350 to 650 °C": "unlimited growth, with solid C favoured"}, "°C": [100, 150, 200, 250, 300, 350, 400], "Ir in a cycle": [0.0063, 0.013, 0.13, 0.7, 4.9, 12, 33], "Ir from the precursor alone, with no sink for its carbon": [0.0091, 0.0076, 0.072, 0.11, 0.45, 3.7, 28], "Ir from the precursor alone, if its residues can form solids, and its carbon graphite, with no barrier": [0.0091, 0.008, 0.12, 1.4, 6.5, 52, 450], "earlier_cycles_that_did_grow_where_the_last_doesn't,_if_ten_or_more": {"200 °C": 43}, "C left in broken ligands by its first dose": [8.1, 9.5, 15, 13, 7.8, 12, 8.5], "at_200_°C_where_the_cycles_give_no_growth": {"left_on_each_nm2": {"CHNC(CH3)NC*": 2.3, "CHCNCH*": 1.6, "O*": 0.96, "CH*": 0.13}, "most_limiting_step": "Ir(Me-amd)(CO)2* → Ir(CH3NC(CH3)NCH2)(CO)2* + H*, in the dose and purge of Ir(Me-amd)(CO)2. Its barrier on the bare face is 0.40 eV. Made ten times faster both ways, it raises the growth a few cycles later from 0.13 to 0.41, the most of 27 tried that pile up no residue. Over the last 20 of 200 more cycles the mean growth is 0.32 with that haste, and 0.1 without."}}, "optB88-vdW": {"outcomes": {"50 to 150 °C": "no growth of Ir, with solid C favoured", "175 to 250 °C": "unlimited growth, with solid C favoured", "275 °C": "self-limited growth, with solid C favoured", "300 to 650 °C": "unlimited growth, with solid C favoured"}, "°C": [100, 150, 200, 250, 300, 350, 400], "Ir in a cycle": [0.05, 0.12, 0.55, 5.1, 58, 150, 400], "Ir from the precursor alone, with no sink for its carbon": [0.03, 0.064, 0.26, 1.4, 19, 120, 400], "Ir from the precursor alone, if its residues can form solids, and its carbon graphite, with no barrier": [0.03, 0.079, 0.9, 8.7, 76, 370, 1100], "still_changing_in_the_last_cycle": "75 to 125 and 200 °C", "earlier_cycles_that_did_grow_where_the_last_doesn't,_if_ten_or_more": {"100 °C": 20, "125 °C": 19, "150 °C": 17}, "C left in broken ligands by its first dose": [7.2, 12, 13, 9.6, 10, 10, 5.7], "at_150_°C_where_the_cycles_give_no_growth": {"left_on_each_nm2": {"CHNC(CH3)NC*": 3.2, "O*": 0.24, "CHCNCH*": 0.16, "CNH*": 0.15}, "most_limiting_step": "Ir(Me-amd)(CO)2* → Ir(CH3NC(CH3)NCH2)(CO)2* + H*, in the dose and purge of Ir(Me-amd)(CO)2. Its barrier on the bare face is 0.52 eV. Made ten times faster both ways, it raises the growth a few cycles later from 0.12 to 0.49, the most of 14 tried that pile up no residue. Over the last 20 of 200 more cycles the mean growth is 0.36 with that haste, and 0.12 without."}}, "RPBE": {"outcomes": {"50 °C": "no growth of Ir", "75 to 175 °C": "no growth of Ir, with solid C favoured", "200 to 275 °C": "unlimited growth, with solid C favoured", "300 to 350 °C": "no growth of Ir, with solid C favoured", "375 to 400 °C": "unlimited growth, with solid C favoured", "425 to 475 °C": "self-limited growth, with solid C favoured", "500 to 650 °C": "self-limited growth"}, "°C": [100, 150, 200, 250, 300, 350, 400], "Ir in a cycle": [0.0081, 0.035, 0.22, 0.23, 0.13, 0.14, 0.18], "Ir from the precursor alone, with no sink for its carbon": [0, 0.019, 0.15, 0.12, 0.051, 0.049, 0.048], "Ir from the precursor alone, if its residues can form solids, and its carbon graphite, with no barrier": [0, 0.019, 0.22, 0.42, 1.0, 0.14, 0.14], "still_changing_in_the_last_cycle": "200 and 250 to 400 °C", "earlier_cycles_that_did_grow_where_the_last_doesn't,_if_ten_or_more": {"300 °C": 77, "325 °C": 76, "350 °C": 87}, "C left in broken ligands by its first dose": [0.17, 0.79, 1.4, 1.4, 1.7, 1.2, 0.97], "at_175_°C_where_the_cycles_give_no_growth": {"left_on_each_nm2": {"CO*": 2.8, "CNH*": 0.39, "CH*": 0.39}, "most_limiting_step": "None was confirmed. Making CO* → CO(g) ten times faster both ways raises the growth a few cycles later from 0.14 to 0.44, the most of 12 tried that pile up no residue, but that gain fades. Over the last 20 of 200 more cycles the mean growth is 0.16 with that haste, and 0.14 without. No other step was followed so long."}}, "rev-vdW-DF2, if every adsorbate crowds every other": {"50 °C": "no growth of Ir", "75 to 100 °C": "no growth of Ir, with solid C favoured", "125 to 650 °C": "unlimited growth, with solid C favoured"}}, "one_simulated_cycle": {"about": "Cycle 17 of rev-vdW-DF2's simulation at 275 °C, on each nm². Only the largest amounts are given.", "doses": [{"dose": "Ir(Me-amd)(CO)2", "gases_given_off_less_taken_up": {"CO(g)": 16, "H2(g)": 9.9, "Ir(Me-amd)(CO)2(g)": -7.8, "CH3NC(CH3)NCH2(g)": 4.3, "CH3CN(g)": 3.4, "HCN(g)": 0.67, "C2H2(g)": 0.07}, "left_after_its_purge": {"CHCNCH*": 2.2, "CH*": 1.8, "C*": 0.78, "CN*": 0.47, "CNH*": 0.062}}, {"dose": "HCOOH", "gases_given_off_less_taken_up": {"HCOOH(g)": -22000, "H2(g)": 22000, "CO2(g)": 22000, "CO(g)": 140, "H2O(g)": 130, "HCN(g)": 2.8, "C2H4(g)": 0.58}, "left_after_its_purge": {"CH*": 2.0, "C*": 1.7, "CO*": 0.93}}]}, "simulated_window_up_to_400_°C": {"rev-vdW-DF2": "none", "r²SCAN+rVV10": "none", "optB88-vdW": "none", "RPBE": "none", "agreement": "No functional has one.", "rev-vdW-DF2, if every adsorbate crowds every other": "none", "self-limited growth, without the window's other conditions": {"rev-vdW-DF2": "250 to 300 °C", "r²SCAN+rVV10": "225 to 325 °C", "optB88-vdW": "275 °C", "RPBE": "none"}}}